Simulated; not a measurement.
{"formula": "Tl3ZrF7", "space_group": "R3m", "property": "spin–orbit splittings at the band edges", "method": {"name": "r²SCAN with spin–orbit coupling", "program": "dft", "known_error": "In our tests on 11 semiconductors with no atom heavier than tellurium, r²SCAN's split-off energies were typically 5% under the measured ones (in Carrier and Wei, arXiv:cond-mat/0403409), while its gaps are usually too narrow, and its spin splittings have had only one test against measurement (Sakano et al., arXiv:1205.3005)."}, "notes": ["The bands, and so the gap, were made self-consistent with spin–orbit coupling, with no atom moved.", "Coordinates of k are in the reciprocal axes of the conventional cell.", "The remaining notes are on the crystal's structure and ground state.", "The gap of a halide in r²SCAN is typically 25 to 35% too narrow, by our tests.", "With spin–orbit coupling a gap in r²SCAN is usually too narrow, so it needn't be nearer the real one than the gap without."], "values": {"r²SCAN_gap_without_the_coupling_eV": 3.69, "r²SCAN_gap_with_the_coupling_eV": 3.56, "valence_top_at": "zone-boundary point k = (0.5, 0, 0.5)", "conduction_bottom_at": "zone-boundary point k = (0, 0, 1.5)", "valence_spin_splitting_meV": 0, "valence_spin_splitting_coefficient_α_eV_Å": "under 0.05", "conduction_spin_splitting_meV": 0, "conduction_spin_splitting_coefficient_α_eV_Å": 0.1}, "structure": {"cell": {"a": 8.098, "c": 10.98}, "sites": [["Tl", "9b", 0.1566, 0.8434, 0], ["Zr", "3a", 0, 0, 0.6276], ["F", "3a", 0, 0, 0.4326], ["F", "9b", 0.1135, 0.8865, 0.7455], ["F", "9b", 0.1901, 0.8099, 0.2421]], "relaxed_in": "r²SCAN", "starting_structure": "a calculated one from the Alexandria database"}, "ground_state": {"method": "r²SCAN", "program": "dft", "energy_above_hull_meV_per_atom": 5, "magnetic_order": "none"}, "notes_on_the_results": {"notes": ["Without the coupling, neither edge is a threefold level that lies clear of the other bands, so no split-off energy is given.", "Spins at the valence edge: the band's two branches lie within 1 meV of each other. Near the zone-boundary point k = (0.5, 0, 0.5) they have no splitting that is linear in k, or one with a coefficient under 0.05 eV Å. The fit gives about 0.017, which is too small to be resolved here.", "Spins at the conduction edge: the band's two branches lie within 1 meV of each other. Near the zone-boundary point k = (0, 0, 1.5) they part by 2αk, with a linear coefficient α of 0.10 eV Å across [0 0 1] and next to nothing along it. The spins circle round the point at right angles to k, in Rashba's pattern. Their component along any one axis makes up at most 50% of their squared length, with each direction of k weighted by its splitting squared. Rashba's pattern makes up 100% of the spins' squared length, with the same weights."]}, "run_times": {"this_property": ["r²SCAN+SOC single point with band energies (11 atoms, 54 k-points, with a search for the band edges over many further k-points): 26 s on 16 vCPUs (Intel Xeon)."]}}